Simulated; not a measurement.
{"formula": "La2Se5", "space_group": "Cmcm", "property": "band gap", "method": {"name": "HSE06, without phonons or spin–orbit coupling", "program": "dft", "known_error": "In our tests HSE06 closed several narrow gaps, of up to 0.3 eV, and an optical one of 0.75 eV. A zero can also be false where the real crystal has a lower symmetry."}, "notes": ["The calculation keeps the crystal's symmetry, so it could miss a gap that needs orbitals or charges to order, or atoms to pair."], "values": {"band_gap_eV": 0.0}, "structure": {"cell": {"a": 4.088, "b": 42.521, "c": 4.114}, "sites": [["La", "4c", 0, 0.0985, 0.25], ["La", "4c", 0, 0.3077, 0.25], ["Se", "4c", 0, 0.1737, 0.25], ["Se", "4c", 0, 0.3806, 0.25], ["Se", "4c", 0, 0.5412, 0.25], ["Se", "4c", 0, 0.75, 0.25], ["Se", "4c", 0, 0.9587, 0.25]], "relaxed_in": "r²SCAN+rVV10", "starting_structure": "a guess, made by putting other elements into another crystal's structure, and relaxing or resizing it with learned potentials"}, "ground_state": {"method": "r²SCAN+rVV10", "program": "dft", "energy_above_hull_meV_per_atom": 67, "band_gap_eV": 0.0, "magnetic_order": "none"}, "run_times": {"this_property": ["HSE06 single point with band energies (14 atoms, 100 k-points, bands at 9 k-points): 71 s on 32 vCPUs (AMD EPYC)."]}}